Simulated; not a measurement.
{"material": "amorphous Zr₄₁La₃₀Hf₂₁Sr₈ oxide", "family": "amorphous high-κ oxides", "design": {"base": "Zr", "second": "Hf", "second_percent": 21, "third": "Sr", "third_percent": 8, "fourth": "La", "fourth_percent": 30, "nitrogen": 0}, "nominal_atomic_percent": {"Hf": 7.58, "La": 10.83, "O": 63.9, "Sr": 2.89, "Zr": 14.8}, "method": "One cell of this glass, which learned potentials quenched from the melt and DFT then relaxed. One cell's values scatter about the glass's. Springs kept the hot anions from pairing. So fast a quench leaves more disorder than a real glass has, and the composition may really crystallise or unmix. VASP then calculated the cells in r²SCAN+rVV10 at one k-point, without spin. A cell counts as relaxed if no force is over 0.15 eV/Å. A learned potential proposes how the ions follow a strain or a field, and directions in which it slides are pinned. That can leave one cell's modulus a fifth too high. The moduli are Voigt's averages, an upper bound. Neighbours are counted within 1.32 times the cation's usual distance to its three nearest anions, and their means are over the cations. The mean bond length averages each kind of bond's median. The formation energy is from the elements' crystals and molecules, whose runs had their own cutoff and k-meshes, with no correction. The electrons' responses are plain r²SCAN's. The spectrum is of independent electrons on a finer mesh, with the empty bands raised by HSE06's shift. Tauc's line is fitted where α is 30,000 to 200,000 per cm, and no gap is given where it ends well below the cells' lowest transitions. The index is at 633 nm, from ε∞ in a finite field, with that spectrum's dispersion.", "check_against_measurements": {"summary": "Against measurements on dense films and bulk glasses of oxides and oxynitrides, this method's mean error, and its root-mean-square error in a change, were: density 1% low and 5% (45 cases); Young's modulus 18% low and 21% (29 cases); index 1% high and 3% (34 cases); dielectric constant κ 3% low and 37% (76 cases); Tauc gap 13% low and 23% (31 cases, and 1 with no value). Over amorphous materials of all sorts, they were 1% high and 2% for 50 bond lengths, and 1% high and 13% for 53 coordination numbers. No formation energy or thermal conductivity was compared.", "properties": {"density": {"bar": "met", "least_change_taken_as_resolved": "12%"}, "Young's modulus": {"bar": "missed, with an error in a change of 21% (23% among films), against a bar of 11% and 64% for predicting no change", "least_change_taken_as_resolved": "26%"}, "refractive index": {"bar": "missed, with an error in a change of 4.1% among films, against a bar of 3.5% and 19% for predicting no change", "least_change_taken_as_resolved": "7%"}, "dielectric constant κ": {"bar": "missed, with an error in a change of 37% (45% among films), against a bar of 15% and 90% for predicting no change", "least_change_taken_as_resolved": "57%"}, "Tauc gap": {"bar": "missed, with an error in a change of 23%, against a bar of 9% and 39% for predicting no change", "least_change_taken_as_resolved": "26%"}, "mean bond length": {"bar": "missed, with an error in a change of 2.7% among films, against a bar of 2% and 22% for predicting no change", "least_change_taken_as_resolved": "4%"}, "mean coordination number": {"bar": "missed, with an error in a change of 13% (15% among films), against a bar of 10% and 69% for predicting no change", "least_change_taken_as_resolved": "17%"}}}, "known_limit": "In the comparison with measurements, five of nine films with much La or Zr had a calculated κ of 1.6 to 1.8 times the measured one, though two of LaLuO₃ had a third too little. So a rise in κ that comes from adding either may not be real.", "atoms_in_the_cell": {"Hf": 8, "La": 10, "O": 64, "Sr": 3, "Zr": 15}, "density_g_per_cm3": 6.204, "youngs_modulus_gpa": 99.292, "mean_coordination": 6.194, "mean_bond_length_angstrom": 2.248, "formation_energy_ev_per_atom": -3.693, "static_dielectric_constant": 19.277, "refractive_index": 2.045, "tauc_gap_ev": 5.514, "bulk_modulus_gpa": 99.564, "shear_modulus_gpa": 37.222, "electronic_dielectric_constant": 4.055, "hse06_gap_between_levels_at_gamma_ev": 5.324, "failures": [], "structure_from_the_learned_potential": {"cubic_cell_side_angstrom": 11.368, "positions_angstrom": {"Hf": [[4.489, 1.0, 0.739], [8.846, 11.022, 9.052], [2.488, 2.442, 8.642], [1.096, 7.296, 5.355], [6.978, 11.058, 6.358], [2.505, 5.517, 10.72], [1.546, 9.951, 3.487], [5.98, 2.366, 7.621]], "La": [[3.816, 5.873, 7.636], [0.918, 0.054, 6.631], [5.924, 5.258, 4.741], [5.875, 4.971, 10.791], [0.529, 0.331, 10.58], [7.929, 7.062, 1.983], [3.993, 1.383, 4.261], [7.551, 7.82, 7.616], [6.142, 9.142, 10.888], [0.356, 6.343, 2.021]], "O": [[10.017, 7.446, 0.66], [6.023, 7.013, 0.581], [5.307, 2.665, 0.068], [4.054, 6.466, 9.8], [9.005, 1.31, 10.295], [7.176, 0.603, 8.217], [5.086, 0.179, 2.519], [7.097, 6.018, 9.028], [5.636, 1.215, 5.991], [8.677, 7.404, 4.17], [3.237, 2.046, 1.955], [8.161, 3.928, 0.268], [11.251, 1.538, 1.188], [4.015, 9.287, 9.795], [3.228, 10.45, 6.749], [7.24, 9.442, 1.867], [10.327, 4.218, 6.219], [8.142, 9.146, 9.671], [2.409, 7.26, 0.625], [9.918, 10.372, 10.925], [3.171, 0.038, 10.965], [1.684, 10.167, 1.522], [10.948, 10.889, 3.321], [7.912, 2.829, 6.908], [5.452, 7.197, 6.408], [10.657, 11.206, 8.35], [6.857, 3.274, 9.276], [4.31, 3.665, 3.955], [1.401, 4.574, 0.893], [1.834, 0.49, 4.214], [8.492, 9.914, 7.082], [9.874, 4.558, 8.904], [0.857, 2.492, 9.687], [9.568, 5.26, 2.601], [0.259, 5.593, 4.352], [9.693, 2.342, 3.292], [0.9, 9.152, 10.309], [5.576, 9.818, 7.514], [3.242, 4.104, 9.409], [6.147, 9.824, 4.92], [4.0, 5.063, 0.889], [2.979, 5.977, 3.12], [8.131, 5.808, 6.481], [2.857, 7.627, 6.257], [1.39, 3.247, 3.645], [7.553, 1.816, 1.648], [10.647, 7.101, 6.208], [2.13, 2.673, 6.704], [8.126, 4.027, 4.489], [5.378, 4.152, 6.93], [1.403, 5.466, 6.754], [3.564, 9.559, 4.05], [0.747, 9.387, 5.496], [4.353, 9.002, 1.293], [8.435, 0.501, 5.173], [11.155, 1.905, 5.424], [9.977, 7.432, 8.724], [5.516, 7.493, 3.311], [4.411, 1.54, 8.638], [6.692, 4.981, 2.491], [2.075, 0.38, 8.62], [0.954, 8.001, 3.441], [6.2, 0.149, 11.114], [0.919, 5.997, 9.6]], "Sr": [[9.707, 9.463, 4.984], [9.035, 11.302, 1.661], [10.627, 3.579, 11.035]], "Zr": [[4.385, 8.944, 5.919], [4.23, 6.933, 1.819], [8.181, 3.639, 2.332], [7.264, 2.01, 11.009], [10.332, 8.484, 10.395], [9.521, 5.702, 4.823], [9.147, 2.37, 5.33], [0.836, 3.811, 5.542], [3.95, 10.88, 8.585], [8.091, 4.53, 8.079], [2.969, 4.015, 2.417], [5.546, 9.612, 2.966], [2.623, 9.244, 0.007], [0.212, 1.508, 3.133], [11.06, 5.91, 8.021]]}}, "structure_relaxed_by_dft": {"cubic_cell_side_angstrom": 11.356, "positions_angstrom": {"Hf": [[4.483, 0.989, 0.737], [8.845, 11.021, 9.034], [2.509, 2.44, 8.647], [1.104, 7.284, 5.332], [6.964, 11.05, 6.36], [2.494, 5.496, 10.72], [1.538, 9.941, 3.473], [5.968, 2.378, 7.601]], "La": [[3.808, 5.898, 7.657], [0.937, 0.054, 6.623], [5.897, 5.261, 4.738], [5.857, 4.96, 10.781], [0.536, 0.335, 10.58], [7.921, 7.058, 1.992], [3.989, 1.355, 4.26], [7.535, 7.811, 7.587], [6.145, 9.112, 10.866], [0.34, 6.321, 2.013]], "O": [[9.997, 7.446, 0.662], [6.01, 7.005, 0.587], [5.304, 2.651, 0.074], [4.033, 6.481, 9.824], [9.009, 1.338, 10.26], [7.174, 0.625, 8.203], [5.098, 0.185, 2.517], [7.072, 6.022, 9.01], [5.619, 1.211, 5.986], [8.653, 7.389, 4.187], [3.214, 2.026, 1.939], [8.131, 3.934, 0.268], [11.226, 1.534, 1.187], [4.007, 9.268, 9.792], [3.236, 10.452, 6.742], [7.239, 9.425, 1.85], [10.32, 4.207, 6.206], [8.144, 9.134, 9.657], [2.397, 7.234, 0.643], [9.898, 10.379, 10.903], [3.178, 0.026, 10.929], [1.697, 10.18, 1.51], [10.932, 10.867, 3.308], [7.894, 2.844, 6.893], [5.445, 7.191, 6.392], [10.653, 11.213, 8.331], [6.844, 3.268, 9.268], [4.317, 3.629, 3.944], [1.383, 4.557, 0.893], [1.826, 0.486, 4.207], [8.488, 9.912, 7.079], [9.876, 4.553, 8.897], [0.892, 2.507, 9.718], [9.542, 5.259, 2.603], [0.258, 5.581, 4.333], [9.686, 2.363, 3.295], [0.885, 9.125, 10.305], [5.587, 9.806, 7.52], [3.273, 4.105, 9.42], [6.144, 9.823, 4.915], [3.983, 5.041, 0.898], [3.001, 5.957, 3.158], [8.141, 5.794, 6.488], [2.854, 7.632, 6.244], [1.392, 3.236, 3.637], [7.567, 1.809, 1.646], [10.642, 7.097, 6.182], [2.117, 2.661, 6.715], [8.094, 4.029, 4.485], [5.343, 4.162, 6.927], [1.414, 5.465, 6.726], [3.56, 9.568, 4.037], [0.752, 9.373, 5.476], [4.343, 8.987, 1.299], [8.416, 0.505, 5.163], [11.146, 1.892, 5.414], [9.956, 7.413, 8.699], [5.512, 7.495, 3.32], [4.421, 1.545, 8.639], [6.657, 4.989, 2.476], [2.085, 0.391, 8.614], [0.96, 7.988, 3.417], [6.192, 0.136, 11.094], [0.941, 6.0, 9.562]], "Sr": [[9.694, 9.455, 4.984], [9.023, 11.264, 1.67], [10.598, 3.567, 11.028]], "Zr": [[4.379, 8.945, 5.903], [4.23, 6.917, 1.828], [8.156, 3.643, 2.336], [7.26, 2.004, 10.992], [10.3, 8.477, 10.374], [9.517, 5.696, 4.816], [9.135, 2.37, 5.324], [0.847, 3.797, 5.533], [3.96, 10.874, 8.593], [8.083, 4.526, 8.086], [2.971, 3.99, 2.419], [5.549, 9.606, 2.959], [2.615, 9.211, 0.003], [0.209, 1.506, 3.132], [11.053, 5.905, 8.0]]}}, "run_times": ["melt and quench on the learned potential PET-MAD-S 1.6 (with VASP's single points, to correct its pressure), 6 runs (97 to 103 atoms): 5,021 to 14,292 s each on 4 vCPUs (AMD EPYC).", "r²SCAN+rVV10 relaxation in VASP, 6 runs (97 to 103 atoms): 516 to 1,241 s each on 16 vCPUs (AMD EPYC, Intel Xeon).", "r²SCAN response to a field in VASP, 4 runs (100 to 102 atoms): 1,589 to 3,477 s each on 16 vCPUs (AMD EPYC, Intel Xeon).", "r²SCAN+rVV10 force constants in VASP, 4 runs (100 to 102 atoms): 981 to 1,672 s each on 16 vCPUs (AMD EPYC, Intel Xeon).", "r²SCAN+rVV10 elastic constants in VASP, 6 runs (97 to 103 atoms): 1,091 to 3,600 s each on 16 vCPUs (AMD EPYC, Intel Xeon).", "HSE06 levels in VASP, 4 runs (100 to 102 atoms): 513 to 661 s each on 16 vCPUs (AMD EPYC, Intel Xeon).", "r²SCAN optical spectrum in VASP, 4 runs (100 to 102 atoms): 1,213 to 1,770 s each on 16 vCPUs (AMD EPYC, Intel Xeon)."]}